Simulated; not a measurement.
{"formula": "Zn2TiO4", "space_group": "Fd-3m", "property": "phonon spectrum", "method": {"name": "harmonic phonons by finite displacements in r²SCAN", "program": "The DFT code for the forces and phonopy 4.13 for the interpolation, with our own scripts for the force constants and sums", "known_error": "In our tests of r²SCAN on insulators without moments, the highest optical frequency at Γ, without any longitudinal shift, was typically 1.3% from the measured one (91 crystals) and the entropy at 298 K 1.2% (62), with nine in ten within about 6 and 4%, but one soft polar mode was 30% too low."}, "notes": ["The force constants are from frozen waves at 6 distinct wavevectors, on a superlattice that is at least 16 Å across.", "The LO–TO splitting is from Born charges and ε∞ found by perturbation theory with r²SCAN.", "The optical frequencies at Γ are without the shift of the longitudinal modes.", "The sums over the modes are given whether or not the crystal survives to each temperature, and leave out anharmonicity and thermal expansion.", "An instability between the calculated wavevectors could be missed, as could a weak one to a uniform strain.", "The Debye temperature is that of a Debye spectrum with the same mean frequency, and can lie far from the usual one, which rests on the sound waves.", "The dispersion's lines are in the reciprocal axes of the conventional cell, and run from Γ up to the wave that doubles the primitive cell. A point with * is interpolated, which is least sure for the lowest branches, and can make a real mode imaginary. At ζ = 0 the longitudinal modes have their shift for that direction.", "The remaining notes are on the crystal's structure and ground state.", "In a wide-gap oxide of Ti, V, Nb, Ta, Mo or W, the gap in r²SCAN is typically 0 to 15% below the measured edge of absorption, by our tests."], "caution": "The crystal's structure or ground state is in some doubt; see the notes after the results.", "structure": {"origin_choice": 2, "cell": {"a": 8.436}, "sites": [["Zn", "16c", 0, 0, 0], ["Ti", "8b", 0.375, 0.375, 0.375], ["O", "32e", 0.2491, 0.2491, 0.2491]], "relaxed_in": "r²SCAN", "starting_structure": "a calculated one from the Open Quantum Materials Database"}, "values": {"has_imaginary_modes": false, "highest_frequency_cm-1": 793, "optical_frequencies_at_gamma_cm-1": [107, 107, 107, 167, 167, 167, 169, 169, 185, 185, 185, 236, 236, 236, 254, 254, 254, 269, 269, 287, 316, 316, 316, 345, 345, 345, 459, 459, 479, 479, 479, 597, 597, 597, 610, 610, 610, 737, 763], "highest_longitudinal_frequency_at_gamma_cm-1": 783, "frequencies_at_zone_boundary_cm-1": {"L": [97, 97, 102, 102, 103, 139, 139, 172, 172, 191, 196, 213, 214, 214, 239, 239, 265, 265, 268, 273, 285, 304, 304, 314, 346, 346, 348, 348, 379, 435, 435, 438, 438, 470, 608, 608, 609, 609, 664, 710, 748, 793], "X": [109, 109, 124, 124, 145, 145, 156, 156, 174, 174, 174, 174, 226, 226, 256, 256, 256, 256, 269, 269, 300, 300, 339, 339, 341, 341, 401, 401, 401, 401, 408, 408, 410, 410, 580, 580, 640, 640, 718, 718, 758, 758]}, "dispersion_cm-1": {"(ζ, 0, 0)": {"ζ = 0": [0, 0, 0, 107, 107, 107, 167, 167, 168, 169, 169, 185, 185, 185, 236, 236, 236, 254, 254, 269, 269, 287, 300, 316, 316, 345, 345, 345, 364, 459, 459, 479, 479, 479, 597, 597, 597, 610, 610, 737, 763, 783], "ζ = 1/2": [72, 72, 114, 114, 121, 127, 152, 163, 170, 170, 176, 176, 185, 243, 249, 256, 256, 265, 266, 278, 278, 282, 315, 315, 316, 343, 343, 366, 375, 433, 445, 447, 447, 461, 589, 589, 627, 627, 655, 736, 745, 785], "ζ = 1": [109, 109, 124, 124, 145, 145, 156, 156, 174, 174, 174, 174, 226, 226, 256, 256, 256, 256, 269, 269, 300, 300, 339, 339, 341, 341, 401, 401, 401, 401, 408, 408, 410, 410, 580, 580, 640, 640, 718, 718, 758, 758]}, "(ζ, ζ, 0)": {"ζ = 0": [0, 0, 0, 107, 107, 107, 167, 167, 168, 169, 169, 185, 185, 185, 236, 236, 236, 254, 254, 269, 269, 287, 300, 316, 316, 345, 345, 345, 364, 459, 459, 479, 479, 479, 597, 597, 597, 610, 610, 737, 763, 783], "ζ = 1/2": [80, 100, 110, 121, 128, 137, 147, 157, 171, 174, 180, 210, 216, 223, 241, 249, 265, 266, 277, 279, 292, 293, 303, 312, 325, 338, 350, 365, 398, 414, 417, 434, 456, 464, 593, 595, 620, 620, 680, 731, 737, 786], "ζ = 1": [109, 109, 124, 124, 145, 145, 156, 156, 174, 174, 174, 174, 226, 226, 256, 256, 256, 256, 269, 269, 300, 300, 339, 339, 341, 341, 401, 401, 401, 401, 408, 408, 410, 410, 580, 580, 640, 640, 718, 718, 758, 758]}, "(ζ, ζ, ζ)": {"ζ = 0": [0, 0, 0, 107, 107, 107, 167, 167, 168, 169, 169, 185, 185, 185, 236, 236, 236, 254, 254, 269, 269, 287, 300, 316, 316, 345, 345, 345, 364, 459, 459, 479, 479, 479, 597, 597, 597, 610, 610, 737, 763, 783], "ζ = 1/4*": [54, 54, 105, 116, 116, 119, 148, 148, 166, 166, 189, 207, 207, 207, 245, 245, 255, 255, 256, 268, 291, 291, 299, 314, 314, 334, 354, 354, 371, 443, 443, 465, 465, 473, 602, 602, 611, 611, 625, 731, 752, 791], "ζ = 1/2": [97, 97, 102, 102, 103, 139, 139, 172, 172, 191, 196, 213, 214, 214, 239, 239, 265, 265, 268, 273, 285, 304, 304, 314, 346, 346, 348, 348, 379, 435, 435, 438, 438, 470, 608, 608, 609, 609, 664, 710, 748, 793]}}, "density_of_states": {"bin_width_cm-1": 40, "percent_of_modes": [0, 1, 8, 9, 10, 6, 13, 10, 6, 6, 8, 4, 0, 0, 3, 7, 1, 2, 4, 2]}, "mean_frequency_cm-1": 339, "mean_frequency_by_element_cm-1": {"Zn": 175, "Ti": 364, "O": 415}, "debye_temperature_of_the_mean_frequency_K": 651, "widest_gap_cm-1": 101, "branch_groups": [{"branches": 34, "range_cm-1": [0, 479], "kinetic_energy_percent": {"O": 53, "Zn": 35, "Ti": 12}}, {"branches": 8, "range_cm-1": [580, 793], "kinetic_energy_percent": {"O": 74, "Ti": 25}}], "zero_point_energy_meV_per_atom": 63.1, "vibrational_free_energy_meV_per_atom": {"50 K": 63, "100 K": 62, "200 K": 53, "298 K": 36, "600 K": -52, "1000 K": -224}, "vibrational_entropy_J_per_K_mol_atoms": {"50 K": 0.9, "100 K": 4.4, "200 K": 12.7, "298 K": 19.9, "600 K": 35.0, "1000 K": 47.2}, "isochoric_heat_capacity_J_per_K_mol_atoms": {"50 K": 2.5, "100 K": 8.2, "200 K": 15.9, "298 K": 19.6, "600 K": 23.3, "1000 K": 24.3}, "isochoric_specific_heat_at_298_K_J_per_g_K": 0.565, "mean_on_site_force_constant_N_per_m": {"Zn": 139, "Ti": 498, "O": 191}, "rms_displacement_along_one_axis_at_298_K_Å": {"Zn": 0.078, "Ti": 0.064, "O": 0.08}, "rms_displacement_along_one_axis_at_0_K_Å": {"Zn": 0.041, "Ti": 0.038, "O": 0.056}}, "measured": ["Measured: heat capacity 137.3 J/(mol K) (298.15 K).", "Measured: heat capacity 32.821 cal/(mol K) (298 K).", "Measured on Zn2TiO4 (alloy, Fd-3m): highest zone-centre phonon 721 cm⁻¹ (295 K, polarized Raman).", "Measured: standard entropy 144.77 J/(mol K) (298 K).", "Measured: standard entropy 148.2 J/(mol K), or 21.17 J/(K·mol of atoms) (298 K).", "Measured: standard entropy 148.2 J/(mol K) (298 K)."], "ground_state": {"method": "r²SCAN", "program": "dft", "energy_above_hull_meV_per_atom": 52, "magnetic_order": "none"}, "notes_on_the_results": {"notes": ["The zone's boundary is listed only where a wave doubles the cell. The softest mode there has 76% of its kinetic energy on Zn and 17% on O, and moves the atoms mostly across the wavevector. Zn moves furthest.", "The remaining notes are on the crystal's structure and ground state.", "Another structure of this formula, a measured one (COD 1544334) in space group P4_322, lies 39 meV per atom below the crystal."]}, "run_times": {"this_property": ["r²SCAN single point, 15 runs: from 7 s (14 atoms, 4×4×4 k-mesh) to 35 s (28 atoms, 32 k-points) on 4 vCPUs, summing to 6.0 min.", "r²SCAN single point, 14 runs (56 atoms, 16 k-points): 13 to 29 s each on 16 vCPUs (AMD EPYC), summing to 4.5 min.", "r²SCAN DFPT permittivity and Born charges with their ground state (14 atoms, 4×4×4 k-mesh, further k-points of its own for the field's response): 16 s on 4 vCPUs (AMD EPYC).", "phonopy, phonon spectrum and thermal properties from given force constants (14 atoms): 8 s on 4 vCPUs (Intel Xeon).", "phonopy, phonon density of states from given force constants (14 atoms): 3 s on 4 vCPUs (Intel Xeon).", "phonopy, phonon dispersion from given force constants (14 atoms): 2 s on 4 vCPUs (Intel Xeon).", "Together these used 99 vCPU-minutes."]}}